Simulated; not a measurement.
{"formula": "LiEu2(CN2)Br3", "space_group": "Fd-3m", "property": "lattice thermal conductivity", "of": {"temperature_K": 300}, "method": {"name": "the phonons' Boltzmann equation with three-phonon, four-phonon and isotope scattering but none by spins, and wave-like tunnelling between branches, on forces from r²SCAN", "program": "The DFT code, phono3py 4.13 and FourPhonon 1.3, with our own scripts for the force constants", "known_error": "In our tests near 300 K, some in PBEsol, crystals that were too anharmonic for this method or had imaginary modes came out at 0.3 to 4 times the measured value."}, "notes": ["The crystal is taken as perfectly ordered, and any mixing of its elements on one kind of site, as in a solid solution, would usually lower the conductivity, and greatly if their masses differ widely.", "The forces are those of the ferromagnetic state that was calculated, at 0 K. Heat that the spins carry is left out, and so is their scattering of phonons. That scattering would lower the lattice's part, above all where the spins are disordered. In our test at 300 K, MnF₂, MnO and MnTe, and NiO and Fe₂O₃ with a U, came out at 0.7 to 1.4 times their measured conductivities, but Cr₂O₃ at 3.4 times.", "Wavevectors q are in the reciprocal axes of the conventional cell.", "The remaining notes are on the crystal's structure and ground state.", "r²SCAN can make the volume of a compound of divalent Eu 5% too small.", "r²SCAN puts europium's filled 4f states too high, so the real gap may be much wider than r²SCAN's.", "r²SCAN can choose the wrong magnetic order, or give one to a crystal that really has none."], "caution": "Some of these results are doubtful; see the notes after them.", "structure": {"origin_choice": 2, "cell": {"a": 14.504}, "sites": [["Li", "16c", 0, 0, 0], ["Eu", "32e", 0.2781, 0.2781, 0.2781], ["C", "16d", 0.5, 0.5, 0.5], ["N", "32e", 0.4512, 0.4512, 0.4512], ["Br", "48f", 0.3224, 0.125, 0.125]], "relaxed_in": "r²SCAN", "starting_structure": "a calculated one from the Materials Project"}, "values": {"conductivity_W_per_m_K": null}, "ground_state": {"method": "r²SCAN", "program": "dft", "energy_above_hull_meV_per_atom": 0, "magnetic_order": "ferromagnetic"}, "notes_on_the_results": {"notes": ["The conductivity isn't settled, since at 300 K the calculated widths of its phonons are on average 9.6% of their frequencies, and we trust this perturbation theory only up to 8%. The fitted force constants give no imaginary phonon.", "The solution itself came to 0.66 W/(m K), as a mean over directions. That and the figures below may be far off, and count as no values. In our tests, crystals that were too anharmonic mostly came out at 0.4 to 0.9 times their measured conductivities, but CuI at 4 times. The force constants were fitted to the forces in 26 randomly displaced supercells, with Born charges found by perturbation theory with PBEsol+U, on the crystal as relaxed in that, with a U of 8.8 eV on Eu.", "The heat capacity is 1.66 MJ/(m³ K). In displacements as large as classical thermal motion's, the cubic forces are 17% of the harmonic ones. The strongest bonds set that figure, which says little of a loosely held atom. Over all the modes, most of which carry little heat, the phonons' widths are on average 9.6% of their frequencies. Four-phonon collisions make 18% of the scattering of those that carry the heat.", "Half of the heat is carried by phonons below 26 cm⁻¹, and nine tenths below 97, in a spectrum that reaches 2119 and whose widest gap runs from 1308 to 2059. Half is carried by free paths of over 9.5 nm, in modes that hold 0.47% of the heat capacity. Half is carried by phonons that are faster than 1.6 km/s, and half by those that live longer than 6.5 ps. These medians follow whichever modes still carry the heat, so more scattering can raise them.", "By frequency, in steps of 20 cm⁻¹ from zero, the shares of the heat are 26, 42, 13, 6, 4, 4, 0, 0, 0 and 1%, with 4% above 200. By branch, counted from the lowest at each wavevector, the first 6 carry 22, 22, 23, 2, 4 and 0%, and the other 102 together 27%.", "These are the 8 modes with the largest shares of the heat on this mesh of 125 wavevectors, each with its number of equivalent wavevectors, its frequency, speed and lifetime, and their joint share: branch 3 at q = (1/5, 1/5, 1/5), ×8, 26 cm⁻¹, 3.1 km/s, 7.7 ps, 12.7%; branch 3 at q = (2/5, 0, 0), ×6, 33 cm⁻¹, 3.3 km/s, 7.8 ps, 10.2%; branch 2 at q = (1/5, 1/5, 1/5), ×8, 15 cm⁻¹, 1.8 km/s, 17 ps, 9.8%; branch 1 at q = (1/5, 1/5, 1/5), ×8, 15 cm⁻¹, 1.8 km/s, 17 ps, 9.8%; branch 5 at q = (2/5, 2/5, 0), ×12, 41 cm⁻¹, 2.5 km/s, 3.0 ps, 3.7%; branch 2 at q = (2/5, 2/5, 0), ×12, 26 cm⁻¹, 1.7 km/s, 6.6 ps, 3.7%; branch 2 at q = (3/5, 1/5, 1/5), ×24, 26 cm⁻¹, 1.6 km/s, 3.9 ps, 3.5%; branch 1 at q = (3/5, 1/5, 1/5), ×24, 24 cm⁻¹, 1.4 km/s, 4.6 ps, 3.3%. The modes nearest Γ also stand for the longer waves that the mesh misses, so their shares, and those of the lowest frequencies, depend on the mesh. The four-phonon rates are sampled at random, so the lifetime and share of a mode that is scattered mostly that way can be far off.", "It would be 53% higher without four-phonon scattering, 1% higher with one isotope of each element, and the same by relaxation times. The rise without four-phonon scattering is more than those collisions' share suggests, partly since it rests on modes with little other scattering, which are sampled coarsely. Tunnelling between modes gives 45% of it, or 0.30 W/(m K), which is left out of the shares of the heat above. Our own correction for the longest sound waves, which phono3py's mesh samples poorly, gives 12% of the conductivity. In grains of 100 nm, whose walls scatter every phonon, it is 0.60 W/(m K), or 91% as much. That includes 0.30 W/(m K) of tunnelling, which was calculated again with the walls' scattering added to the modes' widths. Of the heat in those grains, tunnelling aside, half is carried below 29 cm⁻¹ and nine tenths below 106, and the lowest three branches carry 62%. Tunnelling isn't calculated again for the mean values without four-phonon scattering and with one isotope of each element, but is held at 0.30 W/(m K).", "By the fitted force constants, the lowest optical mode at Γ is 38 cm⁻¹, with 58% of its kinetic energy on Eu and 39% on Br; and the lowest mode of the waves that double the cell, at X, is 30 cm⁻¹, moving the atoms mostly across the wavevector, with 59% of its kinetic energy on Eu and 34% on Br. Under 40 cm⁻¹ the fit can be off by tens of cm⁻¹, and can hide a weak instability. A mode can be low because its atoms are heavy, so these shares needn't show which atom is held most loosely.", "At 300 K its phonons are strongly damped. Heat then also shifts their frequencies, which is left out, and can change the value by a third or more.", "A separate calculation of its harmonic spectrum, by frozen waves, found no imaginary mode at its own wavevectors."]}, "run_times": {"this_property": ["Drawing of randomly displaced supercells: 2 s on 4 vCPUs (Intel Xeon).", "r²SCAN single point, 30 runs (spin-polarised): from 53 s (144 atoms, 2 k-points) to 5.1 min (180 atoms, 6 k-points) on 16 vCPUs (AMD EPYC), summing to 55 min.", "PBEsol+U single point (36 atoms, 16 k-points, spin-polarised): 26 s on 4 vCPUs (AMD EPYC).", "PBEsol+U single point (36 atoms, 4×4×4 k-mesh, spin-polarised): 19 s on 16 vCPUs (AMD EPYC).", "PBEsol+U relaxation (36 atoms, 16 k-points, spin-polarised, 5 steps): 26 s on 16 vCPUs (AMD EPYC).", "PBEsol+U single point with band energies, 2 runs (36 atoms, 4×4×4 k-mesh, bands at 8 k-points, spin-polarised): 19 to 24 s each on 16 vCPUs (AMD EPYC).", "PBEsol+U DFPT permittivity and Born charges with their ground state (36 atoms, 16 k-points, further k-points of its own for the field's response, spin-polarised): 50 s on 16 vCPUs (AMD EPYC).", "phono3py and FourPhonon, phonon Boltzmann transport with three-phonon scattering and randomly sampled four-phonon processes, after a fit of force constants to given forces (36 atoms, 125 three-phonon q-points): 1.9 min on 16 vCPUs (Intel Xeon).", "Together these used 16 vCPU-hours."]}}